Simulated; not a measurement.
{"formula": "Sb2Se3", "space_group": "Pnma", "property": "point defect", "of": {"defect": "F on Se's site", "site": ["Se", "4c", 0.2403, 0.25, 0.2336]}, "method": {"name": "DD-RSH-CAM supercell at one k-point, with the atoms held where r²SCAN+rVV10 left them after a search in PBEsol, and corrected for its size", "program": "VASP 6.6.1, with our DFT code for the band gap and the permittivities, our DFT code for the step to the valence-band top, and pydefect 0.10.1 for the correction", "known_error": "Seventeen donors' levels were 0.19 eV from measured ones on average, but the six deeper than 0.1 eV were 0.4 off and the worst 1.7. Any check of this hybrid's levels against measurement, here or in the notes, used r²SCAN's step from the supercell's highest filled level to the valence-band top. None was repeated with the hybrid's own step, which is used here. That step is calculated in our DFT code, and is taken to be the same in VASP."}, "notes": ["Charges from +1 to −1 were calculated, in a supercell of 60 atoms whose images lie 11.5 Å apart. There, at one mean-value k-point, away from Γ, VASP relaxed 13 defect structures with PBEsol, and then, with r²SCAN+rVV10, the best at each charge that the defect held. A relaxation stops, often at its first step in the second functional, once it is predicted to gain under 4 meV more in the first or 8 meV in the second, and that gain is counted. One that runs out of steps may have up to 50 meV left. The size correction (after Kumagai and Oba) uses a static permittivity of 11.5 to 16.3 by axis. Of three sites it is on the one that is lowest at a charge of +1, by 0.38 and 0.40 eV in PBEsol. Its other charges were started only there, and on another site its levels may differ.", "Only the nearest neighbours are listed, so longer bonds may be left out.", "The remaining notes are on the crystal's structure and ground state.", "A crystal with this formula and space group has been made, but this one began from another, predicted structure, and needn't have the same arrangement of atoms.", "Without spin–orbit coupling, a narrow gap in r²SCAN+rVV10 of a compound of Sb, Te, Hg or Tl can be too wide as well as too narrow."], "caution": "Some of these results are doubtful; see the notes after them.", "values": {"host_band_gap_eV": 0.98, "stable_charges": [1, -1], "transition_levels": [{"charges": "+1/-1", "above_valence_band_eV": 0.7, "below_conduction_band_eV": 0.28}]}, "structure": {"cell": {"a": 12.557, "b": 3.818, "c": 12.446}, "sites": [["Sb", "4c", 0.0339, 0.25, 0.2383], ["Sb", "4c", 0.2453, 0.25, 0.442], ["Se", "4c", 0.1109, 0.25, 0.961], ["Se", "4c", 0.2403, 0.25, 0.2336], ["Se", "4c", 0.485, 0.25, 0.8837]], "relaxed_in": "r²SCAN+rVV10", "starting_structure": "a calculated one from the Alexandria database"}, "ground_state": {"method": "r²SCAN+rVV10", "program": "our DFT code", "energy_above_hull_meV_per_atom": 67, "magnetic_order": "none"}, "notes_on_the_results": {"notes": ["The perfect crystal gains by a distortion that a defect or a carrier set off in another calculation, so it is probably unstable at 0 K, and these numbers are for the undistorted form.", "VASP then ran DD-RSH-CAM on three of the defect's structures and on the perfect cell, with the atoms held. Those are the states that were stable in r²SCAN or might become so, and the hybrid hasn't tested any other charge. The valence-band top is the perfect cell's highest level, moved by DD-RSH-CAM's own step from its k-point to the true top, and the gap of 1.0 eV is DD-RSH-CAM's by our DFT code. These values leave out spin–orbit coupling, which narrows the ground state's gap by 0.07 eV. The step from the perfect cell's highest filled level to the valence-band top is 0.25 eV, by two DD-RSH-CAM runs in our DFT code on r²SCAN+rVV10's structures: the perfect supercell at its one k-point, and the crystal's own cell on a k-mesh. Having only one k-point shifts that level, usually downwards through the exact exchange, and counting the step from it cancels that error. DD-RSH-CAM's share of exact exchange falls from 100% at short range to 10% at long range, which is the inverse of the crystal's electronic permittivity, and is half way between at 0.4 Å.", "As the Fermi level rises through the gap, the defect's charge goes from +1 to −1. (+1/−1) lies 0.70 eV above the valence-band top and 0.28 eV below the conduction-band bottom. It takes more than one electron at once (negative U), and there the charge 0 lies 0.11 eV higher.", "Counting from the valence-band top, the study from r²SCAN+rVV10's energies, in HSE06's gap of 0.9 eV, has (+1/−1) at 0.55 eV. That puts (+1/−1) 0.33 eV below HSE06's conduction-band bottom.", "At a charge of +1, it has 2 Sb at 1.99 to 2.54 Å, where Se had 2 Sb at 2.59 Å, and lies 1.2 Å off the site, and one Sb atom has moved 1.1 Å away from the defect's site. At a charge of −1, it has 2 Sb at 2.18 to 2.37 Å, where Se had 2 Sb at 2.59 Å (of which 1 Sb is now 3.59 Å away), and lies 1.1 Å off the site, and one Sb atom has moved 1.7 Å towards the defect's site.", "At a charge of 0, DD-RSH-CAM leaves a force of 0.9 eV/Å, net of any in the perfect cell, on an atom of a localised state that misses being stable by 0.11 eV, so that state might gain up to some tenths of an eV by relaxing.", "The remaining notes are on the crystal's structure and ground state.", "The crystal lies 67 meV per atom above another structure of this formula, a measured one (COD 1537807) in space group Pnma too but with its atoms arranged differently."]}, "run_times": {"this_property": ["Our DFT code, r²SCAN DFPT permittivity and Born charges with their ground state (20 atoms, 90 k-points, further k-points of its own for the field's response): 4.5 min on 16 vCPUs (Intel Xeon).", "Our DFT code, RPA@r²SCAN dielectric matrix at one q-point with its ground state (20 atoms, 2 k-points, 2,489 empty bands, 100 eV screening cutoff): 4.1 min on 16 vCPUs (Intel Xeon).", "Our DFT code, DD-RSH-CAM single point (20 atoms, 32 k-points): 7.6 min on 32 vCPUs (Intel Xeon).", "Our DFT code, DD-RSH-CAM's screened stand-in single point with band energies (20 atoms, 32 k-points, bands at 1 k-point): 6.6 min on 32 vCPUs (Intel Xeon).", "Our DFT code, r²SCAN single point (20 atoms, 20 k-points): 20 s on 4 vCPUs (AMD EPYC).", "Our DFT code, r²SCAN single point (20 atoms, 90 k-points): 13 s on 16 vCPUs (AMD EPYC).", "Our DFT code, r²SCAN single point with band energies (20 atoms, 40 k-points, bands at 74 k-points): 32 s on 16 vCPUs (AMD EPYC).", "Our DFT code, r²SCAN single point with band energies, 2 runs (20 atoms, bands at 4 k-points): 17 s (32 k-points) and 30 s (40 k-points) on 4 vCPUs (AMD EPYC).", "Our DFT code, HSE06 single point with band energies (20 atoms, 32 k-points, bands at 1 k-point): 3.0 min on 32 vCPUs (AMD EPYC).", "Our DFT code, r²SCAN DFPT Γ-point phonons, permittivity and Born charges with their ground state (20 atoms, 90 k-points, further k-points of its own for the field's response): 4.6 min on 16 vCPUs (Intel Xeon).", "pydefect, finite-size charge corrections, 13 runs: 2 to 3 s each on 4 vCPUs, summing to 30 s.", "Our DFT code, DD-RSH-CAM single point of the perfect supercell for the step to the valence-band top (60 atoms, 1 k-point): 68 s on 16 vCPUs (Intel Xeon).", "Our DFT code, DD-RSH-CAM single point with band edges for the step to the valence-band top (20 atoms, 28 k-points): 87 s on 16 vCPUs (Intel Xeon).", "Its runs, timed or not, include those on the perfect crystal, and the semilocal search for the defect's structures."]}}